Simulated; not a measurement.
{"formula": "Bi2MgRhO6", "space_group": "P2_1/c", "property": "magnetic ground state among collinear orders", "method": {"name": "r²SCAN", "program": "dft", "known_error": "On oxides and halides that come out as metals without a U in our tests, it told rightly whether a magnet has a net moment or is an antiferromagnet in 25 of 44, and gave moments to 32 of 38 that have no magnetic order. Its competing phases and elements may have used one too. Put on one zero, their energies agreed within 0.13 meV per atom in nine of ten, but about one magnetic run in fifty ended in another state."}, "notes": ["The moments are spins alone, and a site's is that within a sphere whose radius is about 0.4 of its atom's shortest bond. That holds only a third to three quarters of a 4d or 5d ion's spin.", "A label such as O1 counts that element's sites, in the structure's order.", "The values with spin–orbit coupling rest on a further run, with no atom moved and the spins started along c. All the others leave it out.", "Without a U, r²SCAN can turn an insulating oxide or halide with moments into a metal.", "The magnetic orders were compared without spin–orbit coupling, which is strong on Rh, and can change which is lowest.", "r²SCAN can give a metal moments that are too large, or that the real one lacks, and can choose the wrong order."], "caution": "Some of these results are doubtful; see the notes after them.", "structure": {"cell": {"a": 5.443, "b": 5.738, "c": 9.454, "beta": 124.16}, "sites": [["Bi", "4e", 0.2392, 0.0623, 0.7329], ["Mg", "2a", 0, 0, 0], ["Rh", "2d", 0.5, 0, 0.5], ["O", "4e", 0.1548, 0.0378, 0.2555], ["O", "4e", 0.2117, 0.6815, 0.0295], ["O", "4e", 0.3609, 0.2177, 0.059]], "relaxed_in": "r²SCAN", "starting_structure": "a calculated one from the Alexandria database"}, "values": {"magnetic_order": "ferromagnetic", "kind_of_order_is_decided_in_this_method": true, "net_moment_μB_per_formula_unit": 1.0, "magnetisation_T": 0.095, "site_moments_μB": {"Rh": 0.38, "O1": 0.06, "O2": 0.04, "O3": 0.15}, "spin_polarisation_at_fermi_level_percent": -85, "whole_band_gap_of_the_insulating_spin_eV": 1.89, "with_spin_orbit": {"sizes_of_spin_moments_μB": {"Rh": 0.36}, "net_spin_moment_μB_per_formula_unit": 0.96}, "without_it_on_the_same_k_points": {"sizes_of_spin_moments_μB": {"Rh": 0.38}, "net_spin_moment_μB_per_formula_unit": 1.0}, "list_of_orders": [{"order": "parallel spins", "energy_meV_per_magnetic_atom": 0}, {"order": "spins opposed in half of the Rh–Rh pairs at 5.44 Å, none at 5.53 Å and none at 5.74 Å", "energy_meV_per_magnetic_atom": 12.7}, {"order": "spins opposed in none of the Rh–Rh pairs at 5.44 Å, half at 5.53 Å and none at 5.74 Å", "energy_meV_per_magnetic_atom": 16.8}, {"order": "spins opposed in all of the Rh–Rh pairs at 5.44 Å, none at 5.53 Å and none at 5.74 Å", "energy_meV_per_magnetic_atom": 18.4}]}, "ground_state": {"method": "r²SCAN", "program": "dft", "energy_above_hull_meV_per_atom": 40}, "notes_on_the_results": {"notes": ["By their coarse meshes of k-points, the list's energies can be several meV off.", "The polarisation is averaged over about 0.1 eV, and is negative since it favours the minority spin.", "This is the lowest state found from ten collinear starts. The list's distances and energies, per Rh, are from rougher runs with fewer k-points, on the structure relaxed from parallel spins. With the two compared states relaxed and with the full k-points, the best other state of short period lies 18.1 meV per Rh higher. An order that turns over less often, as with two layers up and two down, lies closer to parallel spins, at +10.6 meV per Rh with the full k-points, but isn't counted as the best other state. At least one more order whose period is longer than the shortest in its direction lies closer too, and isn't counted either. The list leaves out further states, from +21 up.", "It is a half-metal, with its gap in the majority spin. The polarisation's average reaches an edge of that gap, so the polarisation isn't a half-metal's 100% in the other spin, and the crystal may only be near one."]}}